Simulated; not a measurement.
{"material": "amorphous SiO₂/largely crystalline HfO₂ with an oxide layer of 75% Y and 25% Ta", "family": "dipole layers between amorphous silica and largely crystalline hafnia", "design": {"dopant": "Y", "codopant": "Ta", "share": 25}, "added_cations_1e14_per_cm2": {"Ta": 1.81, "Y": 5.44}, "method": "Learned potentials made this structure. NEP89 quenched the two films, and PET-MAD relaxed them, and then, with every mass set to 25 u, melted the middle of the stack at 5000 K, held it at 3200 K for 4.5 ps, cooled it to 1400 K in 9 ps and then to 100 K, and relaxed it. r²SCAN at 500 eV (PAW, Γ point, dipole correction) then relaxed it for up to 12 steps, towards 0.12 eV/Å. Atoms tagged 0 stayed where the potentials put them, and those tagged 2 moved as one body. The undoped stacks' and crystalline oxides' values were calculated beforehand in the DFT code, with the same PAW files. A threshold shift is the vacuum step of a blank, which is the same stack with a layer of HfO₂, less this stack's.", "check_against_measurements": "This method missed its check: for six elements, differences between mean shifts were 0.32 V off, where 0.25 was allowed and predicting no change gives 0.44. That supports a large change's direction, and not its size. The other quantities are unchecked. Measured with Y alone, in other stacks: −0.14 V for 0.1 nm of its oxide, and −0.22 V for 0.7 nm (Zheng et al., IEEE Transactions on Electron Devices, 2022).", "limits": "There is no silicon channel, gate metal or fixed charge, and the layer was put at the interface by hand. The potentials have no explicit long-range electrostatics. PET-MAD's energies favour large dipoles more than r²SCAN's do, so it probably exaggerates differences between layers. The slab's free faces can set its gap. The melt's height is fixed by an assumed volume for each oxide, which the added thickness mostly repeats.", "note": "This is one small glass. Its step scatters from glass to glass by 0.6 to 1.2 V, depending on the layer, so only the mean of many is a prediction. A state's shares are as the DFT code divides it among the atoms, and another division would give other shares.", "zero_of_the_shifts": "The blank only adds HfO₂ to HfO₂, which should shift nothing, yet its vacuum step lies 0.26 ± 0.05 V from that of the stack with no layer, for an unknown cause. So the zero of these shifts is unsure by about that much, and those from the blank were mostly more negative than the measured ones. This layer's mean shift is negative from the blank and positive from the stack with no layer, so the calculation doesn't show which way it moves a threshold.", "threshold_shift_of_all_cells_V": {"mean": -0.205, "standard_error": 0.072, "cells": 128, "mean_from_the_stack_with_no_layer": 0.06}, "r2SCAN": {"vacuum_step_hafnia_less_silica_eV": -0.274, "slab_gap_eV": 4.164, "highest_filled_state_shares": {"O": 0.96, "Si": 0.01, "Hf": 0.01, "Y": 0.01, "Ta": 0.0}, "lowest_empty_state_shares": {"O": 0.62, "Si": 0.17, "Hf": 0.0, "Y": 0.2, "Ta": 0.01}, "threshold_shift_V": -1.149, "largest_force_left_eV_per_angstrom": 0.111, "dopants": {"Ta": {"effective_coordination_number": 4.49, "oxygen_bond_angstrom": 1.901, "share_of_its_oxygens_on_Si": 0.44, "share_of_its_oxygens_on_Hf": 0.22}, "Y": {"effective_coordination_number": 3.93, "oxygen_bond_angstrom": 2.195, "share_of_its_oxygens_on_Si": 0.65, "share_of_its_oxygens_on_Hf": 0.2}}, "Si_O_Si_bridges": 40, "oxygens_on_one_Si": 16, "O_O_bonds": 0}, "structure_from_the_learned_potentials": {"cell_angstrom": [10.5, 10.5, 30.0], "elements": "O O Si O O O O O O Si Si O Si Si Si O O O Si O O O Si O O O Si Si O O Si O O O Si O Si O O Si O O O O O Si O Si O Si Si O O Si Si Si O O O O O Si O O O O Si Si O O O O Hf Hf O Hf O O Hf O Hf O O Hf Hf O Hf O Hf O O O O O O Hf O O O O O Hf O Hf O O Hf Hf O O Hf O O O O O O O O O Hf O O O O Hf O O Hf Hf Hf O O Hf O Hf Hf O O O O O Hf O O Y O Y O O O O Y Y Ta O O O O Y Y O O Ta O O", "tags": "1000010001111101010001000001111010010001110111011001110010010001001010101112121211112221212222111111221111212121222121221211221211112222222211221111111111111111111111", "positions_angstrom": [[3.559, 3.354, 12.081], [2.27, 1.735, 8.646], [4.449, 5.534, 6.449], [8.019, 7.15, 5.456], [8.524, 3.012, 6.681], [1.046, 4.12, 10.482], [5.318, 6.712, 5.708], [0.569, 9.319, 8.896], [6.514, 10.289, 7.946], [2.987, 0.785, 9.747], [1.357, 7.172, 12.726], [5.783, 8.918, 10.006], [8.638, 2.274, 13.897], [2.552, 9.924, 12.254], [6.81, 8.898, 8.764], [9.82, 3.418, 14.31], [5.598, 1.404, 6.083], [8.328, 9.05, 9.401], [6.651, 0.181, 6.348], [6.735, 7.722, 7.654], [9.37, 0.597, 8.1], [5.39, 4.213, 10.451], [8.494, 4.187, 7.793], [1.124, 5.967, 8.572], [9.398, 8.479, 7.147], [2.342, 7.92, 7.425], [1.857, 1.486, 7.059], [9.938, 3.676, 10.401], [4.502, 0.953, 10.379], [0.155, 6.723, 13.698], [0.442, 3.18, 15.588], [7.057, 4.287, 8.494], [4.771, 5.711, 12.464], [2.818, 5.676, 6.355], [5.484, 4.293, 8.838], [7.548, 3.108, 13.017], [4.62, 2.615, 6.581], [8.17, 0.663, 5.912], [8.886, 5.684, 7.377], [6.329, 1.51, 15.761], [1.447, 8.796, 12.511], [3.012, 1.574, 16.959], [1.88, 10.378, 6.827], [2.674, 6.74, 13.611], [9.999, 2.282, 11.147], [1.601, 5.576, 10.086], [4.791, 5.529, 8.044], [4.113, 4.694, 11.383], [5.23, 1.707, 14.576], [1.972, 9.331, 8.06], [1.638, 6.504, 7.105], [9.118, 4.858, 11.099], [2.032, 0.53, 11.076], [4.223, 6.15, 13.965], [9.27, 1.555, 6.777], [6.573, 7.714, 6.034], [1.139, 6.644, 11.215], [0.367, 1.914, 6.5], [4.869, 4.063, 5.849], [1.267, 4.539, 15.871], [4.868, 2.918, 8.183], [9.285, 6.987, 6.495], [3.149, 9.836, 9.052], [8.306, 7.692, 12.24], [9.59, 3.572, 8.821], [6.321, 9.27, 5.562], [5.211, 10.053, 11.007], [9.541, 9.507, 8.403], [3.993, 9.338, 11.833], [3.066, 2.214, 6.261], [3.197, 5.476, 10.298], [0.346, 6.641, 6.104], [4.714, 4.353, 20.392], [8.282, 4.566, 20.339], [10.036, 3.312, 20.46], [3.052, 0.789, 23.006], [4.855, 5.706, 18.818], [8.301, 9.881, 22.528], [4.988, 9.888, 20.389], [6.55, 7.476, 24.541], [10.04, 2.141, 18.744], [1.464, 3.118, 18.741], [10.041, 5.805, 20.887], [6.589, 2.102, 18.771], [10.051, 6.037, 23.018], [3.047, 4.663, 24.491], [8.305, 3.372, 24.114], [6.81, 8.732, 20.107], [4.803, 8.624, 24.112], [6.581, 0.642, 20.929], [1.303, 7.153, 22.725], [4.8, 1.907, 22.721], [4.802, 7.155, 22.723], [3.049, 9.913, 24.474], [10.161, 7.206, 17.143], [8.3, 10.086, 20.401], [9.511, 1.019, 13.293], [1.128, 0.633, 18.881], [4.907, 0.752, 18.976], [10.028, 0.622, 20.928], [10.05, 7.475, 24.541], [3.052, 6.036, 23.018], [3.023, 0.232, 20.739], [1.309, 4.314, 20.429], [8.284, 0.821, 18.81], [8.297, 3.357, 18.692], [6.551, 6.039, 23.015], [2.994, 1.752, 19.086], [10.055, 2.222, 24.534], [4.374, 3.255, 18.647], [8.302, 8.627, 24.113], [4.443, 8.212, 19.462], [8.306, 4.631, 22.535], [1.306, 1.907, 22.716], [1.297, 9.878, 22.527], [6.201, 2.645, 16.895], [6.554, 9.919, 24.484], [1.613, 8.206, 19.359], [4.807, 9.88, 22.529], [10.056, 4.665, 24.492], [1.082, 9.846, 20.357], [3.052, 2.219, 24.541], [6.48, 5.828, 20.879], [10.174, 2.495, 16.801], [4.797, 4.629, 22.535], [4.801, 3.372, 24.116], [1.454, 2.108, 14.855], [6.552, 4.666, 24.486], [3.035, 6.824, 18.982], [6.368, 7.053, 19.088], [10.192, 7.004, 19.059], [3.031, 3.11, 20.758], [8.3, 7.156, 22.724], [10.053, 0.788, 23.008], [6.551, 2.225, 24.537], [1.302, 8.622, 24.112], [6.551, 0.79, 23.009], [3.054, 7.473, 24.544], [10.051, 9.917, 24.483], [8.303, 1.906, 22.721], [3.077, 5.763, 20.822], [6.473, 3.326, 20.393], [1.304, 3.371, 24.114], [1.302, 4.627, 22.533], [5.096, 7.336, 14.58], [1.211, 6.929, 15.845], [6.286, 7.813, 17.209], [1.013, 2.079, 12.634], [2.968, 6.422, 17.029], [2.571, 0.467, 13.461], [9.752, 8.732, 20.029], [8.241, 6.192, 19.017], [3.433, 4.168, 16.732], [8.173, 9.653, 12.82], [2.595, 0.373, 15.532], [1.257, 5.684, 18.954], [4.05, 9.676, 15.454], [7.831, 1.593, 15.113], [6.23, 0.072, 16.501], [5.546, 2.312, 12.621], [8.72, 5.827, 12.867], [1.409, 9.59, 15.913], [7.208, 9.05, 14.561], [5.798, 8.822, 15.718], [4.181, 4.844, 14.876], [6.339, 0.207, 11.949]]}, "structure_after_r2SCAN": {"cell_angstrom": [10.5, 10.5, 30.0], "elements": "O O Si O O O O O O Si Si O Si Si Si O O O Si O O O Si O O O Si Si O O Si O O O Si O Si O O Si O O O O O Si O Si O Si Si O O Si Si Si O O O O O Si O O O O Si Si O O O O Hf Hf O Hf O O Hf O Hf O O Hf Hf O Hf O Hf O O O O O O Hf O O O O O Hf O Hf O O Hf Hf O O Hf O O O O O O O O O Hf O O O O Hf O O Hf Hf Hf O O Hf O Hf Hf O O O O O Hf O O Y O Y O O O O Y Y Ta O O O O Y Y O O Ta O O", "tags": "1000010001111101010001000001111010010001110111011001110010010001001010101112121211112221212222111111221111212121222121221211221211112222222211221111111111111111111111", "positions_angstrom": [[3.452, 3.392, 12.009], [2.27, 1.735, 8.646], [4.449, 5.534, 6.449], [8.019, 7.15, 5.456], [8.524, 3.012, 6.681], [0.952, 4.199, 10.562], [5.318, 6.712, 5.708], [0.569, 9.319, 8.896], [6.514, 10.289, 7.946], [2.972, 0.787, 9.753], [1.137, 7.268, 12.647], [5.743, 8.93, 9.991], [8.416, 2.408, 13.85], [2.422, 10.006, 12.255], [6.81, 8.898, 8.764], [9.578, 3.585, 14.229], [5.598, 1.404, 6.083], [8.324, 9.045, 9.383], [6.651, 0.181, 6.348], [6.735, 7.722, 7.654], [9.37, 0.597, 8.1], [5.31, 4.28, 10.444], [8.494, 4.187, 7.793], [1.124, 5.967, 8.572], [9.398, 8.479, 7.147], [2.342, 7.92, 7.425], [1.857, 1.486, 7.059], [9.846, 3.756, 10.41], [4.486, 0.953, 10.388], [-0.108, 6.885, 13.6], [0.128, 3.354, 15.57], [7.057, 4.287, 8.494], [4.68, 5.721, 12.518], [2.818, 5.676, 6.355], [5.484, 4.293, 8.838], [7.375, 3.216, 12.888], [4.62, 2.615, 6.581], [8.17, 0.663, 5.912], [8.886, 5.684, 7.377], [6.007, 1.685, 15.666], [1.297, 8.887, 12.45], [2.414, 1.438, 17.051], [1.88, 10.378, 6.827], [2.444, 6.726, 13.43], [9.859, 2.37, 11.165], [1.511, 5.644, 10.117], [4.791, 5.529, 8.044], [4.026, 4.759, 11.388], [4.994, 1.818, 14.407], [1.972, 9.331, 8.06], [1.638, 6.504, 7.105], [8.987, 4.965, 10.994], [1.976, 0.593, 11.044], [3.982, 6.299, 13.915], [9.27, 1.555, 6.777], [6.573, 7.714, 6.034], [0.931, 6.76, 11.126], [0.367, 1.914, 6.5], [4.869, 4.063, 5.849], [0.954, 4.708, 15.854], [4.868, 2.918, 8.183], [9.285, 6.987, 6.495], [3.149, 9.836, 9.052], [8.01, 7.768, 12.225], [9.59, 3.572, 8.821], [6.321, 9.27, 5.562], [5.159, 10.027, 11.036], [9.541, 9.507, 8.403], [3.882, 9.415, 11.866], [3.066, 2.214, 6.261], [3.103, 5.593, 10.358], [0.346, 6.641, 6.104], [4.073, 4.598, 20.389], [7.651, 4.829, 20.305], [9.4, 3.591, 20.405], [2.382, 1.069, 22.99], [4.15, 5.916, 18.755], [7.632, 10.16, 22.512], [4.355, 10.148, 20.382], [5.881, 7.755, 24.525], [9.408, 2.435, 18.678], [0.875, 3.367, 18.736], [9.399, 6.082, 20.858], [5.933, 2.368, 18.737], [9.382, 6.316, 23.002], [2.378, 4.942, 24.475], [7.635, 3.652, 24.098], [6.167, 9.014, 20.055], [4.133, 8.903, 24.096], [5.927, 0.922, 20.912], [0.633, 7.432, 22.709], [4.13, 2.187, 22.705], [4.132, 7.434, 22.707], [2.38, 10.192, 24.458], [9.568, 7.438, 17.122], [7.648, 10.377, 20.379], [9.299, 1.131, 13.329], [0.435, 0.904, 18.882], [4.312, 0.958, 18.941], [9.356, 0.899, 20.928], [9.38, 7.754, 24.524], [2.382, 6.315, 23.002], [2.369, 0.5, 20.689], [0.685, 4.579, 20.409], [7.657, 1.113, 18.789], [7.666, 3.651, 18.638], [5.881, 6.319, 22.999], [2.359, 1.964, 19.053], [9.386, 2.502, 24.518], [3.836, 3.427, 18.611], [7.632, 8.906, 24.096], [3.818, 8.436, 19.509], [7.637, 4.911, 22.519], [0.636, 2.186, 22.7], [0.627, 10.158, 22.511], [5.735, 2.793, 16.803], [5.884, 10.198, 24.468], [0.944, 8.48, 19.385], [4.137, 10.159, 22.512], [9.387, 4.944, 24.476], [0.398, 10.133, 20.355], [2.382, 2.499, 24.525], [5.784, 6.102, 20.851], [9.717, 2.758, 16.737], [4.127, 4.908, 22.519], [4.131, 3.651, 24.1], [1.119, 2.214, 14.88], [5.882, 4.945, 24.47], [2.364, 7.135, 19.016], [5.699, 7.302, 19.126], [9.546, 7.274, 19.046], [2.421, 3.381, 20.731], [7.63, 7.435, 22.707], [9.384, 1.067, 22.992], [5.882, 2.505, 24.521], [0.632, 8.902, 24.096], [5.882, 1.069, 22.993], [2.384, 7.752, 24.528], [9.381, 10.196, 24.467], [7.633, 2.186, 22.705], [2.427, 6.036, 20.812], [5.852, 3.608, 20.366], [0.635, 3.651, 24.098], [0.632, 4.907, 22.516], [4.749, 7.596, 14.434], [0.631, 7.219, 15.832], [5.69, 7.95, 17.203], [0.854, 2.187, 12.644], [2.382, 6.837, 17.034], [2.3, 0.555, 13.459], [9.087, 9.024, 19.968], [7.589, 6.472, 19.023], [3.065, 4.717, 16.842], [8.033, 9.668, 13.037], [2.14, 0.401, 15.529], [0.63, 5.942, 18.923], [3.658, 9.816, 15.462], [7.54, 1.812, 15.076], [5.89, 0.236, 16.385], [5.433, 2.325, 12.466], [8.475, 5.888, 12.772], [0.948, 9.554, 15.734], [7.022, 9.023, 14.719], [5.445, 8.972, 15.69], [3.929, 5.122, 14.979], [6.266, 0.17, 12.003]]}, "run_times": ["melt and quench of 2 cells with the learned potential PET-MAD, 64 runs (166 atoms): 3,038 to 5,411 s each on 4 vCPUs (AMD EPYC).", "r²SCAN relaxation, 128 runs (166 atoms): 117 to 782 s each on 16 vCPUs (AMD EPYC, Intel Xeon).", "HSE06 single point, 4 runs (166 atoms): 373 to 841 s each on 16 vCPUs (AMD EPYC, Intel Xeon)."]}